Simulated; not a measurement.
{"formula": "Mg2RhAu", "space_group": "P4/mmm", "property": "relaxed structure and formation energy", "method": {"name": "r²SCAN", "program": "dft", "known_error": "On alloys and other crystals with few anions or none in our tests, it missed measured formation enthalpies by 0.05 eV per atom and volumes by 1.5% on average. Its competing phases and elements may have used any of our builds. Put on one zero, their energies agreed within 0.13 meV per atom in nine of ten, but about one magnetic run in fifty ended in another state."}, "notes": ["A learned potential took the relaxation's first steps, and DFT finished it. No distortion of lower symmetry was looked for, except any that an order of spins or orbitals brings, so the crystal may be unstable against one.", "The values with spin–orbit coupling rest on a further run, with no atom moved. All the others leave it out.", "The hull is built from a list of measured and predicted phases of these elements, in the same method. Most of those were relaxed by a learned potential and then loosely by DFT, which in a few left the potential's cell as it was.", "In our tests the cohesive energies of 22 transition metals missed by 0.4 eV per atom on average, and a compound carries its elements' errors in proportion.", "The states at the Fermi level are averaged over about 0.1 eV.", "The formation energy is relative to hcp Mg, fcc Rh and fcc Au."], "caution": "Some of these results are doubtful; see the notes after them.", "values": {"formation_energy_eV_per_atom": -0.59, "energy_above_hull_meV_per_atom": 0, "cohesive_energy_eV_per_atom": 3.66, "band_gap_eV": 0.0, "states_at_fermi_level_per_eV_per_atom": 0.26, "unenhanced_sommerfeld_coefficient_mJ_per_K2_per_mol_of_atoms": 0.62, "density_g_per_cm3": 9.09, "volume_Å3_per_atom": 15.92, "magnetic_order": "none", "formation_energy_with_spin_orbit_eV_per_atom": -0.594, "band_gap_with_spin_orbit_eV": 0.0, "states_at_fermi_level_with_spin_orbit_per_eV_per_atom": 0.27, "dimensions_of_bonding": 3, "is_polar": false, "nearest_neighbours_Å": {"Mg–Rh": 2.69, "Mg–Au": 2.8}, "neighbours": {"Mg": "4 Rh at 2.69 Å, 4 Au at 2.80 Å and 6 Mg (1 at 2.84, 1 at 3.23 and 4 at 3.24 Å)", "Rh": "8 Mg at 2.69 Å and 2 Au at 3.04 Å", "Au": "8 Mg at 2.80 Å, 2 Rh at 3.04 Å and 4 Au at 3.24 Å"}, "shortest_distances_of_other_pairs_Å": {"Rh–Rh": 3.24}, "lowest_mixture_of_other_formulas": [{"formula": "Mg3Rh2Au", "space_group": "Cmmm", "share_of_atoms": 0.75, "formation_energy_eV_per_atom": -0.576, "structure_is_from": "Alexandria"}, {"formula": "MgAu", "space_group": "Pm-3m", "share_of_atoms": 0.25, "formation_energy_eV_per_atom": -0.61, "structure_is_from": "the Materials Project"}], "energy_above_that_mixture_meV_per_atom": -5}, "structure": {"cell": {"a": 3.238, "c": 6.075}, "sites": [["Mg", "2g", 0, 0, 0.234], ["Rh", "1c", 0.5, 0.5, 0], ["Au", "1d", 0.5, 0.5, 0.5]], "relaxed_in": "r²SCAN", "before_relaxation": {"source": "a calculated one from the Open Quantum Materials Database", "space_group": "P4/mmm", "cell": {"a": 3.258, "c": 6.117}, "sites": [["Mg", "2g", 0, 0, 0.2333], ["Rh", "1c", 0.5, 0.5, 0], ["Au", "1d", 0.5, 0.5, 0.5]]}}, "notes_on_the_results": {"notes": ["Learned potentials relaxed some other structures of this formula and put them higher, and DFT didn't calculate them, so one may still be lower. The nearest is in space group Fm-3m, and is estimated to lie about 30 meV per atom higher.", "The relaxed crystal is itself among the listed phases, one from OQMD.", "No lower state came from starting with parallel spins."]}, "run_times": {"relaxation_and_ground_state": ["The learned potential PET-MAD, first guess at the structure, which DFT may not use (4 atoms): 9 s on 4 vCPUs (AMD EPYC).", "r²SCAN single point, 4 runs (4 atoms): from 5 s (486 k-points, light settings) to 10 s (486 k-points, spin-polarised, light settings) on 4 vCPUs, summing to 30 s.", "r²SCAN relaxation (4 atoms, 576 k-points, 4 steps): 11 s on 4 vCPUs (AMD EPYC).", "r²SCAN relaxation (4 atoms, 3,388 k-points, 4 steps): 7 s on 16 vCPUs (AMD EPYC).", "r²SCAN single point with band energies (4 atoms, 720 k-points, bands at 306 k-points): 12 s on 4 vCPUs (Intel Xeon).", "r²SCAN single point with density of states (4 atoms, 2,250 k-points): 16 s on 4 vCPUs (AMD EPYC).", "r²SCAN+SOC single point with density of states (4 atoms, 2,250 k-points): 13 s on 16 vCPUs (AMD EPYC).", "Together these used 11 vCPU-minutes."]}}